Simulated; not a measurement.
{"conductor": "Ti (hcp)", "boundary": "(20-21)[1-210] symmetric tilt boundary", "disorientation_deg": 31, "series": ["The resistance of grain boundaries in Ti (hcp): symmetric tilt about [1-210]", "The resistance of grain boundaries in Ti (hcp): twins by 180° about the boundary's normal", "The resistance of the (20-21)[1-210] symmetric tilt boundary in hcp conductors"], "method": "Landauer transmission at zero bias between two semi-infinite perfect crystals, from plane-wave PAW DFT in our DFT code, in r²SCAN, PBEsol and LDA, all on one structure. The junction's potential comes from a slab of 80 atoms, with about 15 Å or more of each crystal, k-points that span 38 Å or more, a Gaussian smearing of 0.1 eV and no search for lower electronic states. Each crystal's potential comes from a bulk run of its own. The plane waves fade out smoothly around 360 eV in r²SCAN, 330 eV in PBEsol and 360 eV in LDA. The conductance per area, G, is averaged over the electrons' energies at 300 K, with the atoms at rest, and is summed over 1,098 inequivalent k-points in r²SCAN, which the program refined. With G₁ and G₂ the perfect crystals' ballistic conductances, the specific resistance is 1/G − (1/G₁ + 1/G₂)/2, a formula that takes the arriving electrons' directions to be randomised. G is both spins' sum, as if they mixed freely in the crystals. 1 fΩ m² is 10⁻¹⁵ Ω m². In r²SCAN, PBEsol and LDA we left out the program's second self-consistent run, at 300 K and on refined k-points.", "structure_found_by": "The clean boundary is flat, ordered and at 0 K. 1,239 trials on interatomic potentials, ranked by the learned potential PET-MAD, proposed its forms. r²SCAN relaxed the best in a periodic bicrystal, whose boundaries are about 13 Å apart, and this is the lowest that ended soundly, or the simplest that ties with it. It was then set between two perfect crystals at r²SCAN's lattice, which were held at the offset of that bicrystal's grains, and r²SCAN relaxed the 20 Å between them again, in a slab with about 7 Å or more of each.", "tests": "On 15 ordered grain boundaries in 11 conductors, 25 Å of each crystal in the slab changed the resistance by at most 0.5%. Relaxing a region about 10 Å thicker around each of those boundaries changed its resistance by at most 2%. As a second code, SIESTA with TBtrans repeated 200 of our smaller ordered boundaries in PBEsol, on the same structures and by the same formula. Of those, 95 had a guest, and 183 were drawn at random. It gave no result on 2 more. Our DFT code's whole resistance differed from SIESTA's by a median 1.3%, and by at most 20%.", "lab_check": "This method missed its lab check. As a share of what measured polycrystals show for each boundary crossed, which is itself uncertain by up to twofold, the median resistance of clean coincidence boundaries was about 90% in Al, 20% in Cu and 20% in Ni. Against less certain measurements it was about 50% in Au and 80% in Mo. Aluminium's coherent twin resisted 9 times as much as in its one measurement, in each of two programs. Earlier studies by this method missed too, as real boundaries in bulk metals resisted more than the calculated ones.", "doubts": ["Some of these results are doubtful; see the notes after them."], "results": {"r²SCAN": {"specific_resistance_fOhm_m2": 1.65, "conductance_per_fOhm_m2": 0.3017, "perfect_crystal's_ballistic_conductance_per_fOhm_m2": 0.601, "percent_of_channels_reflected": 49.8, "specific_resistance_by_spin_fOhm_m2": {"up": 3.12, "down": 3.51}, "program's_estimate_of_the_k_sum's_error_in_the_conductance_percent": 0.8}, "PBEsol": {"specific_resistance_fOhm_m2": 1.82, "conductance_per_fOhm_m2": 0.2936, "perfect_crystal's_ballistic_conductance_per_fOhm_m2": 0.629, "percent_of_channels_reflected": 53.3, "specific_resistance_by_spin_fOhm_m2": {"up": 3.64, "down": 3.64}, "program's_estimate_of_the_k_sum's_error_in_the_conductance_percent": 0.7}, "LDA": {"specific_resistance_fOhm_m2": 1.82, "conductance_per_fOhm_m2": 0.2942, "perfect_crystal's_ballistic_conductance_per_fOhm_m2": 0.635, "percent_of_channels_reflected": 53.7, "specific_resistance_by_spin_fOhm_m2": {"up": 3.65, "down": 3.65}, "program's_estimate_of_the_k_sum's_error_in_the_conductance_percent": 0.7}}, "range_across_methods_as_percent_of_their_mean": 9.8, "resistivity_that_one_such_boundary_across_a_line_every_10_nm_would_add_uOhm_cm": {"r²SCAN": 16.5, "PBEsol": 18.2, "LDA": 18.2}, "copper_calculated_likewise": {"boundary": "Σ5 (210)[001] symmetric tilt boundary", "specific_resistance_fOhm_m2": {"r²SCAN": 0.142, "PBEsol": 0.14, "LAK": 0.146}, "this_boundary's_over_that": {"r²SCAN": 12, "PBEsol": 13}}, "the_boundary": {"about": "In r²SCAN, for the clean boundary in the periodic bicrystal. A bond joins atoms within 3.52 Å. An atom is disturbed if its neighbours lie, as a root mean square, over a tenth of the shortest bond from their places in either grain.", "lattice_constants_A": [2.936, 2.936, 4.638], "energy_J_m2": 0.504, "excess_volume_A3_per_A2": -0.04, "repeat's_area_A2": 28.2, "the_boundary's_plane_is": "a glide plane", "disturbed_atoms_per_nm2": 14.2, "net_bonds_missing_per_nm2": -3.5, "shortest_distances_A": {"bicrystal": {"Ti–Ti": 2.66}, "bulk": {"Ti–Ti": 2.87}}}, "its_electrons": {"method": "r²SCAN", "percent_reflected_at_0.15_eV_below_the_Fermi_level_at_it_and_0.15_eV_above": [51, 50, 51], "least_and_most_moment_muB": {"Ti": [-0.48, 0.58]}}, "structure": {"repeat_in_the_plane_A": [[2.9357, 0.0, 0.0], [-1.4679, 9.6187, 0.0]], "lower_crystal": {"fills_the_heights_below_A": 3.66, "vectors_A": [[-2.9357, 0.0, 0.0], [-1.4679, -9.6187, 0.0], [0.0, -4.4734, 1.226]], "atoms_A": [["Ti", 0.367, 5.984, 6.623], ["Ti", 1.835, 3.971, 8.053]]}, "atoms_between_A": [["Ti", 1.834, 5.313, 4.169], ["Ti", 0.365, 7.768, 4.369], ["Ti", 1.832, 0.839, 5.396], ["Ti", 0.37, 3.294, 5.593], ["Ti", 0.362, 5.986, 6.619], ["Ti", -1.112, 8.442, 6.815], ["Ti", 0.371, 1.511, 7.85], ["Ti", 1.85, 3.963, 8.028], ["Ti", 1.824, 6.65, 9.06], ["Ti", 0.342, 9.108, 9.253], ["Ti", 1.842, 2.185, 10.295], ["Ti", 0.414, 4.612, 10.444], ["Ti", 0.309, 7.32, 11.489], ["Ti", 0.264, 0.144, 11.659], ["Ti", -0.897, 5.282, 12.802], ["Ti", 0.509, 2.849, 12.792], ["Ti", 1.243, 7.659, 14.109], ["Ti", 1.305, 0.473, 14.098], ["Ti", 0.997, 4.953, 15.241], ["Ti", 2.511, 2.511, 15.411], ["Ti", 1.148, 9.421, 16.457], ["Ti", -0.36, 6.994, 16.606], ["Ti", -0.392, 4.299, 17.647], ["Ti", 1.09, 1.841, 17.841], ["Ti", -0.352, 8.773, 18.873], ["Ti", 1.105, 6.32, 19.051], ["Ti", 1.09, 3.633, 20.086], ["Ti", 2.564, 1.177, 20.281], ["Ti", 1.104, 8.104, 21.308], ["Ti", -0.37, 5.648, 21.505], ["Ti", -0.369, 2.958, 22.532], ["Ti", 1.1, 0.504, 22.732]], "upper_crystal": {"fills_the_heights_above_A": 23.241, "vectors_A": [[2.9357, 0.0, 0.0], [1.4679, 9.6187, 0.0], [0.0, 4.4734, 1.226]], "atoms_A": [["Ti", 1.101, 3.635, 20.073], ["Ti", -0.367, 5.648, 21.504]]}}, "notes_on_the_results": {"doubts": ["An atom moved by 0.2 Å in the last relaxation, so this form differs from the bicrystal's.", "In PBEsol and LDA: the program warned of lost moment."]}, "run_times": ["r²SCAN relaxation between two leads, in our DFT code (56 atoms): 409 s on 32 vCPUs (AMD EPYC 9755).", "r²SCAN transmission in our DFT code (80 atoms): 145 s on one H100.", "PBEsol transmission in our DFT code (80 atoms): 160 s on one H100.", "LDA transmission in our DFT code (80 atoms): 168 s on one H100."]}